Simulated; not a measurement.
{"formula": "NiCu2Al3", "space_group": "P4/mmm", "property": "Bader charges", "method": {"name": "r²SCAN, with Bader's analysis of the density", "program": "our DFT code", "known_error": "In our tests on over 100 crystals, our DFT code's and VASP's mean charges of an element differed by 0.01 e in the median, and by about 0.3 e at most, in perchlorates, where our DFT code's match a calculation with all the electrons."}, "notes": ["Sites are numbered by element in the order of the structure's list, and are given only where an element's atoms differ by 0.05 e or more.", "A Bader charge is not an oxidation state: in a salt it's usually smaller, and in an alloy it also counts how the atoms share the space.", "Our own script averages the atoms' charges, and gives any maximum of the density on a bond between two like atoms of a non-metal or metalloid to those atoms.", "Electrons between the atoms, as in an electride, count as an atom's unless the density has a maximum there."], "values": {"mean_charges_e": {"Ni": -2.0, "Cu": -1.47, "Al": 1.64}, "charges_of_unlike_sites_e": {"Al1": 1.51, "Al2": 1.71}, "mean_basin_volumes_Å3": {"Ni": 18.4, "Cu": 17.7, "Al": 7.1}}, "structure": {"cell": {"a": 2.922, "c": 8.767}, "sites": [["Ni", "1a", 0, 0, 0], ["Cu", "2g", 0, 0, 0.3303], ["Al", "1d", 0.5, 0.5, 0.5], ["Al", "2h", 0.5, 0.5, 0.1569]], "relaxed_in": "r²SCAN", "starting_structure": "a calculated one from the Alexandria database"}, "ground_state": {"method": "r²SCAN", "program": "our DFT code", "energy_above_hull_meV_per_atom": 38, "magnetic_order": "none"}, "run_times": {"this_property": ["Our DFT code, r²SCAN single point with Bader charges (6 atoms, 1,152 k-points): 35 s on 4 vCPUs (Intel Xeon)."]}}